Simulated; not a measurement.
{"formula": "MgTa2Ir3Sb3", "space_group": "Cc", "property": "point defect", "of": {"defect": "C on Sb's site", "site": ["Sb", "4a", 0.2508, 0.2468, 0.2578]}, "method": {"name": "r²SCAN supercell at one k-point, searched from several starting structures in PBEsol, corrected for its size, and set against HSE06's band edges", "program": "VASP 6.6.1, with our DFT code for the band edges and the permittivity, and pydefect 0.10.1 for the correction", "known_error": "Twenty-four acceptors' levels were 0.26 eV from measured ones on average, and mostly too deep; formation energies were 0.5 eV off for Schottky and Frenkel pairs, nearly all in halides, and a like calculation of neutral oxygen vacancies was 0.8 eV off."}, "notes": ["This method has missed carriers that trap themselves on low-spin Co in its oxides, so it may miss one on Ir here, and a level near a band edge may in truth be deeper."], "caution": "Some of these results are doubtful; see the notes after them.", "values": {"host_band_gap_eV": 1.52, "stable_charges": [0, -1], "transition_levels": [{"charges": "0/-1", "above_valence_band_eV": 0.74, "below_conduction_band_eV": 0.78}], "formation_energy_with_fermi_level_at_valence_band_top_eV": {"+1": 5.82, "0": 5.37, "-1": 6.12}, "formation_energy_with_fermi_level_in_mid_gap_eV": 5.36, "growth_for_these_energies": {"favours_the_defect": "most", "chemical_potentials_from_elements_at_0_K_eV": {"C": -0.15, "Sb": -0.35}, "in_equilibrium_with": ["solid TaIr₃ from the Materials Project", "solid Mg₃Sb₂ from the Materials Project", "solid TaC from the Materials Project", "solid IrSb₂ from the Materials Project"]}, "unpaired_electrons": {"0": 1, "-1": 0}, "capture_of_a_carrier": {"charge_before": 0, "captures": "electron", "zero_phonon_line_eV": 0.78, "relaxation_energy_eV": 0.12, "mean_phonon_energy_meV": 24, "huang_rhys_factor": 5.1, "classical_barrier_to_nonradiative_capture_eV": 0.89, "emission_peak_if_radiative_eV": 0.66, "emission_width_at_300_K_eV": 0.19}}, "structure": {"cell": {"a": 7.608, "b": 13.17, "c": 7.614, "beta": 109.51}, "sites": [["Mg", "4a", 0, 0.0856, 0], ["Ta", "4a", 0.0027, 0.2517, 0.5052], ["Ta", "4a", 0.0048, 0.4168, 0.0051], ["Ir", "4a", 0.3644, 0.4065, 0.1145], ["Ir", "4a", 0.3721, 0.2402, 0.6373], ["Ir", "4a", 0.3969, 0.0833, 0.1368], ["Sb", "4a", 0.2417, 0.0774, 0.7565], ["Sb", "4a", 0.2508, 0.2468, 0.2578], ["Sb", "4a", 0.2662, 0.4198, 0.7488]], "relaxed_in": "r²SCAN", "starting_structure": "a calculated one from the Open Quantum Materials Database"}, "ground_state": {"method": "r²SCAN", "program": "our DFT code", "energy_above_hull_meV_per_atom": 0, "magnetic_order": "none"}, "notes_on_the_results": {"notes": ["Charges from +3 to −1 were calculated, in a supercell of 54 atoms whose images lie 9.8 Å apart. There, at one mean-value k-point, away from Γ, VASP relaxed 18 defect structures with PBEsol, and then, with r²SCAN, the best at each charge that the defect held. A relaxation stops, often at its first step in the second functional, once it is predicted to gain under 4 meV more in the first or 8 meV in the second, and that gain is counted. One that runs out of steps may have up to 50 meV left. The size correction (after Kumagai and Oba) uses a static permittivity of 22 to 23 by axis. Of three sites it is on the one that is lowest at a charge of −1, by 0.13 and 0.40 eV in PBEsol. Its other charges were started only there, and on another site its levels may differ.", "Aligned by the mean electrostatic potential, HSE06's valence-band top lies 0.27 eV below r²SCAN's, and its conduction-band bottom 0.16 eV above r²SCAN's, whose gap is 1.08 eV with the supercell's settings. These values leave out spin–orbit coupling, which narrows the ground state's gap by 0.10 eV. Unless it is said below, a deep level stays put while those edges move, so its depth changes by that edge's shift.", "No positive state was found to be stable in the gap (though the crossing (+3/0) lies only 0.01 eV inside the valence band).", "At a charge of −1, it has 2 Ir at 1.91 to 1.96 Å, 1 Mg at 2.31 Å and 4 Ta at 3.13 to 3.27 Å, where Sb had 4 Ir at 2.64 to 2.72 Å, 2 Mg at 3.08 Å and 4 Ta at 3.08 to 3.14 Å (of which 1 Mg is now 3.43 Å away and 2 Ir are now 3.49 Å away), and lies 1.0 Å off the site. At a charge of 0, with one unpaired electron and 81% of the atoms' spin on six Ta and two Ir, it has 2 Ir at 1.90 to 1.93 Å, 1 Mg at 2.29 Å and 4 Ta at 3.15 to 3.30 Å, where Sb had 4 Ir at 2.64 to 2.72 Å, 2 Mg at 3.08 Å and 4 Ta at 3.08 to 3.14 Å (of which 1 Mg is now 3.72 Å away and 2 Ir are now 3.50 Å away), and lies 1.0 Å off the site.", "At a charge of +3 it or the atoms near it can rearrange, but the best such structure that was found misses being stable by 0.03 eV where it comes nearest: it has 2 Ir at 1.90 to 1.95 Å, 2 Ta at 2.35 to 3.06 Å and 1 Mg at 3.10 Å, where Sb had 4 Ir at 2.64 to 2.72 Å, 2 Mg at 3.08 Å and 4 Ta at 3.08 to 3.14 Å (of which 1 Mg is now 3.34 Å away, 2 Ta are now 3.40 to 4.02 Å away and 2 Ir are now 3.33 to 3.46 Å away), and lies 0.9 Å off the site.", "At a charge of 0 the defect can capture an electron from the conduction-band bottom, which frees 0.78 eV. The atoms then move, by 1.8 amu^½ Å in mass-weighted distance, and give 0.12 eV to phonons, so the emission peaks at 0.66 eV. Of that relaxation, 0.04 eV is the correction for the cell's size, mostly for the ions' polarisation beyond it. The motion and its forces are only those within the cell. By the forces that set off that motion, the phonons' mean energy is 24 meV, and so the Huang–Rhys factor is 5.1. That makes the band 0.13 eV wide at half its height in the cold, and 0.19 eV at 300 K. The two states' parabolas cross 0.89 eV up, which is the classical barrier to capture without light. Any error in HSE06's gap passes into these energies. Stiff modes rule the phonons' mean energy, so the Huang–Rhys factor is a lower bound. In our tests in GaN, this method's emission peaks were 0.15 to 0.9 eV too low.", "These further numbers aren't settled. A state at a charge of +2 isn't counted, since a carrier is too loosely held for this method to be trusted on its energy. If it is counted, then by r²SCAN's own states, at +3, +2, +1, 0 and −1, (+2/0) lies 0.05 eV above the valence-band top. A carrier in a wide orbital is counted from its band edge there, and moves with it from r²SCAN to HSE06. The energy of so spread a hole depends on the cell. At its one k-point, the perfect crystal's highest filled level lies 0.13 eV below the valence-band top.", "These numbers aren't settled, and are only for information. With the Fermi level at the valence-band top, the formation energy came out at 5.41 eV at a charge of +3.", "At a charge of +1, where it isn't stable, the last carriers may be the band's own, which only so small a cell holds near the defect. Only the nearest neighbours are listed, so longer bonds may be left out.", "The remaining notes are on the crystal's structure and ground state.", "Without spin–orbit coupling, a narrow gap in r²SCAN of a compound of Sb, Te, Hg or Tl can be too wide as well as too narrow."]}, "run_times": {"this_property": ["Our DFT code, r²SCAN single point (18 atoms, 3×3×3 k-mesh): 22 s on 4 vCPUs (Intel Xeon).", "Our DFT code, HSE06 single point with band energies (18 atoms, 36 k-points, bands at 2 k-points): 4.2 min on 16 vCPUs (Intel Xeon).", "Our DFT code, r²SCAN single point with band energies (18 atoms, 63 k-points, bands at 4 k-points): 38 s on 4 vCPUs (Intel Xeon).", "Our DFT code, r²SCAN DFPT Γ-point phonons, permittivity and Born charges with their ground state (18 atoms, 4×4×4 k-mesh, further k-points of its own for the field's response): 5.5 min on 16 vCPUs (Intel Xeon).", "pydefect, finite-size charge corrections, 22 runs: 2 to 4 s each on 4 vCPUs (AMD EPYC), summing to 54 s.", "Its runs, timed or not, include those on the perfect crystal, and any on an element, but not those behind its hull of competing phases."]}}